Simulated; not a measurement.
{"formula": "NbV3Ga2", "space_group": "C2/m", "property": "optical response and colour of a metal", "method": {"name": "r²SCAN", "program": "dft", "known_error": "In our tests on 21 metals, its reflectance near 633 nm missed the measured one by 4 percentage points in the median, but by 19 to 28 in copper, TiN and AuAl₂, and in an earlier test by 38 in VN."}, "notes": ["The spectrum is that of independent particles, without local fields or spin–orbit coupling. The free electrons' damping isn't calculated, but taken as 0.1 eV. The transitions between bands are smeared by 0.1 eV, and their lifetimes, which would smooth peaks and dips, are left out.", "A reflectance is a flat surface's at normal incidence, and the colour is that of its mirror reflection in daylight. They and ε are means over polarisations. The film is free-standing and has that mean ε, and the sunlight is AM1.5G. The sphere is far smaller than the wavelength, and a value for a range is a mean over photon energy.", "The lowest plasmon is taken as the first energy at which ε₁ rises through zero with an ε₂ under 2, or under 5 if that zero is sharp. The strongest peak of energy loss can lie far higher. Over 8 eV ε₁ often grazes zero, so the plasmon can be many eV wide, and another zero could have counted. Its energy hasn't been tested against measurement."], "values": {"unscreened_plasma_energy_of_free_electrons_eV": 2.45, "least_unscreened_plasma_energy_over_polarisations_eV": 2.27, "polarisation_of_plasmon_and_onset": "in the direction in which the crystal conducts best", "lowest_plasmon_eV": 19.05, "interband_onset_eV": null, "reflectance_percent": {"450 nm": 54, "550 nm": 54, "633 nm": 54, "650 nm": 55}, "permittivity_at_633_nm": {"ε1": 5.2, "ε2": 25}, "interband_ε2": {"0.5 eV": 74, "0.75 eV": 49, "1 eV": 43, "1.25 eV": 38, "1.5 eV": 30, "2 eV": 25, "3 eV": 20, "5 eV": 11}, "colour_CIELAB": {"L*": 79, "a*": 1, "b*": 0, "C*": 1}, "sunlight_absorbed_by_an_opaque_piece_percent": 42, "daylight_through_a_10_nm_film_percent": 18, "width_of_hyperbolic_range_eV": 0.0, "absorption_of_a_small_sphere_in_water_um2_per_um3": {"400 to 700 nm": 11, "700 to 1350 nm": 4.1}, "mean_interband_ε2_from_800_to_2500_nm": 45}, "structure": {"cell": {"a": 12.643, "b": 4.254, "c": 8.759, "beta": 132}, "sites": [["Nb", "4i", 0.0885, 0, 0.4644], ["V", "4i", 0.079, 0, 0.9383], ["V", "4i", 0.2618, 0, 0.8702], ["V", "4i", 0.426, 0, 0.8018], ["Ga", "4i", 0.2266, 0, 0.329], ["Ga", "4i", 0.3981, 0, 0.2594]], "relaxed_in": "r²SCAN", "starting_structure": "a calculated one from the Alexandria database"}, "ground_state": {"method": "r²SCAN", "program": "dft", "energy_above_hull_meV_per_atom": 121, "magnetic_order": "none"}, "notes_on_the_results": {"notes": ["The free electrons' plasma energy is 2.45 eV (2.7 at 11° from c, 2.4 at 31° from a and 2.3 along b). The plasmon is given for light polarised in the direction in which the crystal conducts best. That polarisation's ε₁ first rises through zero at 0.76 eV, but with an ε₂ of 56 that is too damped to count as a plasmon. The lowest zero that is sharp, or has little loss, is the plasmon at 19.05 eV.", "For light polarised in the direction in which the crystal conducts best, the ε₂ of the transitions between bands is already over 1 at 0.3 eV, the lowest energy that is looked at, so no onset is given. A clear window, in which it stays under 1 just above the plasmon, is looked for only where the plasmon lies under 5 eV.", "At 633 nm, depending on the polarisation, the reflectance runs from 52 to 58%, a contrast of 6 points.", "The absorption of a small sphere of it in water has no strong, clear peak between 0.5 and 5 eV, but rises to 50 μm² per μm³ by 5 eV. The sphere's plasmon needs ε₁ near −3.5 and a small ε₂.", "From 2.80 eV to 3.40 eV, ε₁ is negative for one polarisation and positive for another, and that is the widest of several such stretches. But to count as hyperbolic it has to be larger in size than ε₂ in both, and no such range is 0.05 eV wide. Within that stretch it comes nearest at 2.96 eV, where ε is −1.4 + 21i at 23° from a and 1.9 + 21i at 19° from c."]}, "run_times": {"this_property": ["r²SCAN single point with independent-particle optics (12 atoms, 375 k-points, 173 bands, k·p interpolation between the k-points): 1.8 min on 16 vCPUs (Intel Xeon)."]}}